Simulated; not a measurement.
{"formula": "Cu2CdGeTe2S2", "space_group": "C2", "property": "point defect", "of": {"defect": "Sb on Ge's site"}, "method": {"name": "r²SCAN supercell at one k-point, searched from several starting structures in PBEsol, corrected for its size, and set against HSE06's band edges", "program": "VASP 6.6.1, with our DFT code for the band edges and the permittivity, and pydefect 0.10.1 for the correction"}, "notes": ["Only the nearest neighbours are listed, so longer bonds may be left out.", "The remaining notes are on the crystal's structure and ground state.", "r²SCAN puts Cu's and Ag's filled d levels too high, so such a compound's gap is typically 0.6 to 1.1 eV too narrow, and can close."], "caution": "Some of these results are doubtful; see the notes after them.", "structure": {"cell": {"a": 12.505, "b": 5.831, "c": 5.839, "beta": 116.08}, "sites": [["Cu", "4c", 0.2502, 0, 0.3031], ["Cd", "2a", 0, 0.479, 0], ["Ge", "2b", 0, 0.0397, 0.5], ["Te", "4c", 0.142, 0.7794, 0.8721], ["S", "4c", 0.1306, 0.2427, 0.3984]], "relaxed_in": "r²SCAN", "starting_structure": "a calculated one from the Open Quantum Materials Database"}, "values": {"host_band_gap_eV": 1.04, "stable_charges": [1, 0, -1], "transition_levels": [{"charges": "+1/0", "above_valence_band_eV": 0.58, "below_conduction_band_eV": 0.46}, {"charges": "0/-1", "above_valence_band_eV": 0.91, "below_conduction_band_eV": 0.14}], "formation_energy_with_fermi_level_at_valence_band_top_eV": {"+1": 0.66, "0": 1.24, "-1": 2.14}, "formation_energy_with_fermi_level_in_mid_gap_eV": 1.18, "growth_for_these_energies": {"favours_the_defect": "most", "chemical_potentials_from_elements_at_0_K_eV": {"Sb": -0.19, "Ge": 0.0}, "in_equilibrium_with": ["the phases into which the crystal would decompose, in its place", "elemental Ge", "solid GeTe from Alexandria", "solid GeSbTe₃ (structure by analogy)"]}, "unpaired_electrons": {"+1": 0, "0": 1, "-1": 0}, "capture_of_a_carrier": {"charge_before": 0, "captures": "hole", "zero_phonon_line_eV": 0.58, "relaxation_energy_eV": 0.15, "mean_phonon_energy_meV": 15, "huang_rhys_factor": 10.4, "classical_barrier_to_nonradiative_capture_eV": 0.31, "emission_peak_if_radiative_eV": 0.43, "emission_width_at_300_K_eV": 0.21}}, "ground_state": {"method": "r²SCAN", "program": "our DFT code", "energy_above_hull_meV_per_atom": 41, "magnetic_order": "none"}, "notes_on_the_results": {"notes": ["Charges from +1 to −1 were calculated, in a supercell of 48 atoms whose images lie 10.8 Å apart. There, at one mean-value k-point, away from Γ, VASP relaxed eleven defect structures with PBEsol, and then, with r²SCAN, the best at each charge that the defect held. A relaxation stops, often at its first step in the second functional, once it is predicted to gain under 4 meV more in the first or 8 meV in the second, and that gain is counted. One that runs out of steps may have up to 50 meV left. The size correction (after Kumagai and Oba) uses a static permittivity of 12.1 to 13.6 by axis, from our DFT code's perturbation theory with r²SCAN. That functional gives this crystal a direct gap of only 0.41 eV, so the permittivity is a rough one, from a coarse k-mesh that avoids the points of high symmetry.", "Aligned by the mean electrostatic potential, HSE06's valence-band top lies 0.51 eV below r²SCAN's, and its conduction-band bottom 0.12 eV above r²SCAN's, whose gap is 0.41 eV with the supercell's settings. These values leave out spin–orbit coupling, which narrows the ground state's gap by 0.05 eV. Unless it is said below, a deep level stays put while those edges move, so its depth changes by that edge's shift.", "At a charge of +1, it has 2 S at 2.50 Å and 2 Te at 2.80 Å, where Ge had 2 S at 2.30 Å and 2 Te at 2.61 Å. At a charge of 0, with one unpaired electron and 47% of the atoms' spin on two S and one Sb, it has 2 S at 2.59 Å and 2 Te at 2.83 Å, where Ge had 2 S at 2.30 Å and 2 Te at 2.61 Å, and lies 0.3 Å off the site. At a charge of −1, it has 2 S at 2.64 Å and 2 Te at 2.88 Å, where Ge had 2 S at 2.30 Å and 2 Te at 2.61 Å, and lies 0.5 Å off the site.", "These energies put the crystal 41 meV per atom above its competing phases of other formulas, so it is taken as level with them, which narrows the chemical potentials' range or fixes them.", "At a charge of 0 the defect can capture a hole from the valence-band top, which frees 0.58 eV. The atoms then move, by 5.2 amu^½ Å in mass-weighted distance, and give 0.15 eV to phonons, so the emission peaks at 0.43 eV. By the forces that set off that motion, the phonons' mean energy is 15 meV, and so the Huang–Rhys factor is 10. That makes the band 0.11 eV wide at half its height in the cold, and 0.21 eV at 300 K. The two states' parabolas cross 0.31 eV up, which is the classical barrier to capture without light. Any error in HSE06's gap passes into these energies. Stiff modes rule the phonons' mean energy, so the Huang–Rhys factor is a lower bound. In our tests in GaN, this method's emission peaks were 0.15 to 0.9 eV too low."], "on_the_method": {"known_error": "Twenty donors' levels were 0.15 eV from measured ones on average, but the seven deeper than 0.1 eV were 0.4 off and the worst 1.4; formation energies were 0.5 eV off for Schottky and Frenkel pairs, nearly all in halides, and a like calculation of neutral oxygen vacancies was 0.8 eV off."}}, "run_times": {"this_property": ["Our DFT code, r²SCAN single point (8 atoms, 48 k-points): 9 s on 4 vCPUs (AMD EPYC).", "Our DFT code, HSE06 single point with band energies (8 atoms, 75 k-points, bands at 1 k-point): 76 s on 16 vCPUs (AMD EPYC).", "Our DFT code, r²SCAN single point with band energies (8 atoms, 5×5×5 k-mesh, bands at 4 k-points): 16 s on 4 vCPUs (AMD EPYC).", "Our DFT code, r²SCAN DFPT permittivity and Born charges with their ground state (8 atoms, 48 k-points): 2.9 min on 16 vCPUs (AMD EPYC).", "Our DFT code, r²SCAN DFPT Γ-point phonons with their ground state (8 atoms, 48 k-points): 14 min on 16 vCPUs (AMD EPYC).", "pydefect, finite-size charge corrections, 12 runs: 2 to 3 s each on 4 vCPUs (AMD EPYC), summing to 31 s.", "Its runs, timed or not, include those on the perfect crystal, and any on an element, but not those behind its hull of competing phases."]}}